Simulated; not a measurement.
{"formula": "Tm2NiSn6", "space_group": "Cmmm", "property": "surface energy and work function", "of": {"face": "(1 1 0)", "termination": "Sn, with Tm at 0.45 Å beneath it as cut"}, "method": {"name": "r²SCAN on a slab", "program": "our DFT code", "known_error": "In our r²SCAN tests, work functions were 0.2 eV too low on average and up to 0.7 (37 faces of 16 crystals), and five elements' mean surface energies within 21% of measurement; compounds' are untested."}, "notes": ["The slab has no spin, so any moment that Ni would take up at the face is left out.", "The surface stress is rough: in our test on one face of a metal, it went from 0.8 to 1.9 N/m with the mesh and the thickness.", "The cut breaks 12.0 Sn–Sn (2.94 to 3.16 Å), 12.0 Tm–Sn (3.14 to 3.24 Å) and 4.0 Ni–Sn (2.67 Å) bonds per nm², for the two new faces together.", "The slab is bare and stoichiometric. A learned potential (PET-OMat) chose its cut and starting positions, from which r²SCAN relaxed it. A reconstruction may have been missed, and no other thickness was tried.", "The values leave out spin–orbit coupling.", "The remaining notes are on the crystal's structure and ground state.", "Tm is calculated as trivalent, with its 4f electrons held in the core, so their moment and levels are left out. Its PAW file is pslibrary's, regenerated with an added f projector that was set by agreement with VASP.", "The ground state's values with spin–orbit coupling are our DFT code's without it, plus the changes that VASP finds in r²SCAN, since our DFT code can't add it with our PAW files that hold 4f electrons in the core."], "values": {"surface_energy_J_per_m2": 0.94, "work_function_eV": 4.14, "tensile_surface_stress_averaged_over_directions_N_per_m": 1.4, "outer_atoms_move_out_from_slab_middle_A": {"Sn": -0.05}}, "structure": {"cell": {"a": 4.307, "b": 22.588, "c": 4.363}, "sites": [["Tm", "4i", 0, 0.1765, 0], ["Ni", "2c", 0.5, 0, 0.5], ["Sn", "4i", 0, 0.4309, 0], ["Sn", "4j", 0, 0.0699, 0.5], ["Sn", "4j", 0, 0.2942, 0.5]], "relaxed_in": "r²SCAN", "starting_structure": "a calculated one from the Materials Project", "slab": {"atoms": 27, "thickness_A": 12.7, "surface_cell": {"a": 4.36, "b": 11.5, "gamma": 90.0}}}, "ground_state": {"method": "r²SCAN", "program": "our DFT code", "energy_above_hull_meV_per_atom": 0, "magnetic_order_without_4f_moments": "none"}, "notes_on_the_results": {"notes": ["Another cut of this face gives 0.88 J/m², as the mean of its two sides."]}, "run_times": {"this_property": ["The learned potential PET-OMat, first guess at the structure, which DFT may not use (9 atoms): 15 s on 4 vCPUs (Intel Xeon).", "The learned potential PET-OMat, screening and relaxations of candidate slabs, 4 runs (at most 112 atoms): from 26 s (1 face) to 3.5 min (14 faces) on 16 vCPUs, summing to 5.4 min.", "Our DFT code, r²SCAN relaxation in a fixed cell, 5 runs (cell with vacuum): from 22 s (9 atoms, 81 k-points, 4 steps) to 2.7 min (27 atoms, 36 k-points, 6 steps) on 16 vCPUs (Intel Xeon), summing to 6.8 min.", "Our DFT code, r²SCAN single point (9 atoms, 169 k-points, cell with vacuum): 77 s on 4 vCPUs (Intel Xeon).", "Our DFT code, r²SCAN single point, 7 runs: from 34 s (9 atoms, 1,014 k-points) to 2.3 min (27 atoms, 65 k-points, cell with vacuum) on 16 vCPUs (Intel Xeon), summing to 9.0 min.", "Together these used 5.8 vCPU-hours.", "These runs were for 5 cuts of its faces together."]}}